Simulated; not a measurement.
{"formula": "ZrAuSn2", "space_group": "P4/mmm", "property": "plasma frequency and Fermi velocity", "method": {"name": "r²SCAN", "program": "The DFT code and BoltzTraP2 26.3.1", "known_error": "In our tests on 28 metals, its plasma frequencies missed the measured ones by 13% in the median and were mostly too high, most of all in the magnets Fe and FeSn, at 1.7 and 2.6 times the measured."}, "notes": ["BoltzTraP2 interpolated the bands from 548 irreducible k-points. The sums over the Fermi surface are at 300 K, without spin–orbit coupling. The plasma frequency is Drude's, unscreened. All electrons are taken to have one mean free path λ, which isn't calculated. Correlations that make electrons heavier are left out.", "The remaining notes are on the crystal's structure and ground state.", "r²SCAN puts grey tin, the reference for Sn, about 0.1 eV per atom too far below white tin, the metal (against the real difference in Mehl et al., arXiv:2010.07168). So a metal's formation energy can be about 0.1 eV too high for each Sn atom, as our fit to measured intermetallics also finds, with a wide scatter. That changes its energy above the hull only where elemental Sn is a competing phase."], "structure": {"cell": {"a": 4.578, "c": 4.056}, "sites": [["Zr", "1a", 0, 0, 0], ["Au", "1c", 0.5, 0.5, 0], ["Sn", "2e", 0, 0.5, 0.5]], "relaxed_in": "r²SCAN", "starting_structure": "a calculated one from the Alexandria database"}, "values": {"plasma_frequency_eV": 5.64, "rms_fermi_velocity_1e5_m_per_s": 7.3, "resistivity_times_mean_free_path_1e-16_ohm_m2": 12.7, "lowest_plasma_frequency_eV": 5.6, "highest_plasma_frequency_eV": 5.66, "resistivity_times_mean_free_path_along_best_axis_1e-16_ohm_m2": 12.6, "resistivity_times_mean_free_path_along_worst_axis_1e-16_ohm_m2": 12.8}, "ground_state": {"method": "r²SCAN", "program": "dft", "energy_above_hull_meV_per_atom": 129, "magnetic_order": "none"}, "notes_on_the_results": {"notes": ["The plasma frequency is 5.66 eV in the ab plane and 5.60 along c, with a root mean square of 5.64. On their own k-mesh, these sums have 0.49 states per eV and atom at the Fermi level.", "The resistivity times λ is 12.6 × 10⁻¹⁶ Ω m² in the ab plane and 12.8 along c, with a harmonic mean of 12.7."]}, "run_times": {"this_property": ["r²SCAN single point with band energies, 5 runs (4 atoms, 500 k-points): from 5 s (bands at 90 k-points) to 29 s (bands at 548 k-points) on 4 vCPUs, summing to 54 s.", "BoltzTraP2, band interpolation and Boltzmann transport, 3 runs (4 atoms): from 5 s (3 bands, 90 irreducible k-points) to 6 s (4 bands, 548 irreducible k-points) on 4 vCPUs (AMD EPYC), summing to 16 s.", "Together these used 4.7 vCPU-minutes."]}}